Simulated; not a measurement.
{"step": "As–H + H in a bond of the channel → bare As + H₂, in a cell of charge +1", "site": "a dangling bond on As, backed by two Ga and one As", "place": "1.6 Å into the GaAs from interface 2, the lower As-terminated (001) face of GaAs under Al₂O₃", "stack": "Al₂O₃ on As-terminated GaAs(001)", "series": ["H that takes the H off one passivated site (at H108, a dangling bond on As, backed by two Ga and one As) in a stack of Al₂O₃ on As-terminated GaAs(001), by that H", "the step X–H + H in a bond of the channel → bare X + H₂, in a cell of charge +1 (X is the site's own atom), at the dangling bonds in a stack of Al₂O₃ on As-terminated GaAs(001)"], "model": "The clean cell has 242 atoms and is 11.3 × 11.3 Å in the plane. It repeats 19 Å of GaAs and 12 Å of amorphous Al₂O₃, with no vacuum. The cell is a periodic stack of 19 Å of GaAs(001), at its own r²SCAN lattice in the plane, and 12 Å of amorphous Al₂O₃, of about 3.1 g/cm³. The channel's two faces have 12 As–Al and 4 As–H bonds, and 4 As–As between their own atoms. The film has just enough oxygen to close every shell. The learned potentials NEP89 and PET-MAD melted the film and cooled it over about 110 ps, with restraints that kept the faces' chosen bonds, the layers and a small dipole, and kept it from crystallising. It was chosen from several such quenches for a clean gap and a weak field in the channel, in r²SCAN. r²SCAN made and undid 24 defects in it, to let it settle, and relaxed its atoms and its period. A real interface has many local structures, and this is only one model. Its faces' As was allowed to bond to the film's metal but not to O, which sets a large dipole. Eight As atoms there are threefold. In HSE06 the film's bands, and probably its defects' levels with them, lie 1.0 eV lower against the channel than on a cation-terminated (001) face, and the barrier for electrons is 0.4 eV in place of 1.4. Measured barriers are nearer the latter.", "method": "Plane-wave PAW DFT in our DFT code, with waves that fade out about a cutoff of 510 eV and end at 561, the one k-point (¼, ¼, ¼) and 0.01 eV of Gaussian smearing. A model of springs sketched routes for this step, with its possible partners and the sides from which they meet. A learned potential followed those, and proposed 4 routes. The meta-GGA r²SCAN took a single point at each one's top, and relaxed the ends of the lowest 3, with all atoms free in a fixed lattice. It ran a climbing-image nudged elastic band of five inner images on 2 of them, and the one with about the lowest top is given, with a preference for the named bonds and for low ends. The screened hybrid HSE06 then relaxed that route's ends and band again. The values in the double range-separated hybrid HISS are single points on HSE06's structures. A charge's periodic images are removed by this study's own solution of Komsa and Pasquarello's model for layered dielectrics. A band edge is the bulk's in the same functional, lined up by the potential in its layer. Every functional's start, top and end were solved with a search for lower electronic states. This is one step at one site of one model, and another mechanism can be lower. The energies have no vibrations, tunnelling or temperature.", "known_errors": "Against 10 measured activation energies of H₂'s reaction with dangling bonds and of the H's loss, with zero-point terms, HSE06 was 0.35 eV off on average (16% of their size). That missed our marks, but beat predicting no change between like cases. The others' mean misses were: HISS 0.36 eV (17%), r²SCAN 0.39 eV (18%). At the Si and Ge of a channel, its barriers counted from H₂ in the gas were on average 0.33 eV too low (21%), and its energies to free an H atom 0.48 eV too high (18%). Some of the measured barriers count from H₂ dissolved in the oxide, which could move that first error by 0.1 eV (6%) either way. Those are all in Si, SiGe, SiC or SiO₂, and no other material's, passivant's or step's energy was checked. This stack's HSE06 barrier for holes from GaAs into amorphous Al₂O₃, as a mean over its interfaces, is 1.01 eV (36%) over the median of 3 laboratories' measurements, which span 0.7 eV. This stack's HSE06 barrier for electrons from the valence edge of GaAs into amorphous Al₂O₃, as a mean over its interfaces, is 1.87 eV (54%) under the median of 2 laboratories' measurements. In 162 cases drawn at random, a wider search from another seed found a top over 0.1 eV lower in r²SCAN for 11, by up to 1.05 eV (65% of its barrier). In 124 cases, VASP's r²SCAN barrier on the same structures differed by 0.01 eV on average (0.9%).", "notes": ["In HSE06 and r²SCAN H244 starts on As2 alone, and not midway in a bond.", "In HSE06 and r²SCAN the program warned that an end may lie above its minimum, which would make the barrier from it too low.", "In r²SCAN the path dips at least 0.05 eV under its end on that side of the top, so the barrier from that dip is higher."], "conventions": "The reaction energy is the end's less the start's. Each is this route's own local minimum, with the reactants or the products side by side, and their lowest form can lie well under it. Atoms keep their numbers in the clean stack, but for added ones and the site's own H, which follow those, and z runs across the layers. Each near atom is given in one periodic image, so a bond may cross the cell's edge. An IAO charge is an atom's charge in our DFT code's intrinsic atomic orbitals. This thin cell's gap is wider than the bulk's, so it can hold a carrier on atoms that it would leave in a thick layer.", "bonds_in_HSE06": {"broken": ["As2–Ga13", "As2–H244", "As3–Ga12", "As5–H243"], "formed": ["As2–As3", "H243–H244"]}, "barrier_eV": {"HSE06": 2.13, "HISS": 2.41, "r²SCAN": 1.96}, "reverse_barrier_eV": {"HSE06": 0.82, "HISS": 0.95, "r²SCAN": 0.65}, "reaction_energy_eV": {"HSE06": 1.31, "HISS": 1.46, "r²SCAN": 1.31}, "agreement_of_the_functionals": {"spread_of_the_barrier": "0.45 eV, or 21% of HSE06's barrier", "all_give_the_reaction_energy_one_sign": true}, "paths": {"HSE06": {"distance_along_it_angstrom": [0.0, 1.31, 2.95, 4.32, 6.11, 7.79, 9.37], "uncorrected_energy_eV": [0.0, 0.35, 0.92, 2.15, 1.28, 1.4, 1.33], "lengths_angstrom": {"As2–As3": [3.93, 3.97, 3.63, 3.28, 2.49, 2.47, 2.5], "As2–Ga13": [2.53, 2.75, 3.63, 3.98, 4.61, 4.7, 4.57], "As2–H244": [1.52, 1.52, 1.54, 1.85, 2.64, 2.49, 3.04], "As3–Ga12": [2.46, 2.47, 2.48, 2.52, 3.09, 3.11, 3.03], "As5–H243": [1.51, 1.51, 1.52, 2.1, 2.78, 2.84, 3.03], "Ga13–H244": [2.95, 2.47, 2.46, 2.77, 3.36, 2.75, 2.81], "H243–H244": [4.64, 3.51, 2.24, 0.88, 0.76, 0.75, 0.75]}}, "r²SCAN": {"distance_along_it_angstrom": [0.0, 1.38, 2.96, 4.3, 5.8, 7.65, 9.62], "uncorrected_energy_eV": [0.0, 0.38, 0.93, 1.99, 1.28, 1.42, 1.33], "lengths_angstrom": {"As2–As3": [3.93, 3.94, 3.65, 3.28, 2.51, 2.49, 2.53], "As2–Ga13": [2.53, 2.82, 3.63, 3.97, 4.52, 4.67, 4.46], "As2–H244": [1.52, 1.53, 1.53, 1.88, 2.61, 2.5, 3.26], "As3–Ga12": [2.46, 2.47, 2.47, 2.51, 2.98, 3.11, 2.94], "As5–H243": [1.51, 1.51, 1.52, 2.13, 2.73, 2.83, 3.06], "Ga13–H244": [2.93, 2.39, 2.44, 2.79, 3.34, 2.73, 2.95], "H243–H244": [4.62, 3.43, 2.19, 0.87, 0.76, 0.75, 0.75]}}}, "hydrogen's_vibrations_in_r²SCAN": {"moving_atoms_with_all_others_held": ["H243", "H244"], "harmonic_modes_per_cm": {"start": [464, 574, 590, 688, 2125, 2183], "top": [238, 366, 756, 808, 901, 2214], "end": [96, 195, 317, 456, 559, 4296]}, "note": "The top's unstable mode needs atoms that are held here, so it isn't among these, and the top's zero-point term keeps a mode too many.", "zero_point_energy_to_add_eV": {"barrier": {"H": -0.083, "D": -0.059}, "reverse_barrier": {"H": -0.04, "D": -0.028}, "reaction_energy": {"H": -0.044, "D": -0.031}}}, "rates": {"about": "Estimates as (kT/h) exp(−barrier/kT), with any zero-point term above, and with no entropy or tunnelling. They are for atoms that already lie as at that end, so the supply of a reactant isn't in them. A barrier under 0.15 eV has none, nor has a path with no top between its ends, or an end that is held or that lies over a dip. The isotope ratio is from the harmonic partition functions of the modes above. An error of 0.1 eV is a factor of 18 at 125 °C, and of 6 at 400 °C.", "forward at 125 °C": {"log10_per_second": {"HSE06": -13.0, "HISS": -16.5, "r²SCAN": -10.8}, "spread_in_decades": 5.7, "rate_over_that_with_D_for_every_moving_H": 1.8}, "forward at 400 °C": {"log10_per_second": {"HSE06": -2.2, "HISS": -4.3, "r²SCAN": -0.9}, "spread_in_decades": 3.4, "rate_over_that_with_D_for_every_moving_H": 1.3}, "reverse at 125 °C": {"log10_per_second": {"HSE06": 3.0, "HISS": 1.4, "r²SCAN": 5.2}, "spread_in_decades": 3.8, "rate_over_that_with_D_for_every_moving_H": 2.1}, "reverse at 400 °C": {"log10_per_second": {"HSE06": 7.3, "HISS": 6.3, "r²SCAN": 8.6}, "spread_in_decades": 2.3, "rate_over_that_with_D_for_every_moving_H": 1.6}}, "electrons_in_HSE06": {"gap of GaAs, eV": 1.25, "start": {"iao_charges": {"H243": -0.02, "H244": 0.03, "As5": 0.17, "As2": -0.14, "Ga13": 0.1}}, "top": {"iao_charges": {"H243": 0.08, "H244": -0.05, "As5": -0.07, "As2": -0.12, "Ga13": 0.23}, "localised orbitals over the valence edge of GaAs": [{"eV": 0.2, "spin": "both", "filling": 0.0, "largest_shares": {"As2": 0.28, "H243": 0.09, "H244": 0.08, "As5": 0.07}}]}, "end": {"iao_charges": {"H243": 0.01, "H244": 0.03, "As5": -0.09, "As2": -0.2, "Ga13": 0.21}, "localised orbitals over the valence edge of GaAs": [{"eV": 1.68, "spin": "both", "filling": 0.0, "largest_shares": {"Ga13": 0.19, "Ga12": 0.08, "Ga29": 0.03, "As3": 0.03}}]}}, "ends_in_HSE06": {"start": [{"atom": "H243", "bonds_angstrom": {"As5": 1.509}}, {"atom": "H244", "bonds_angstrom": {"As2": 1.517}}, {"atom": "As5", "bonds_angstrom": {"H243": 1.509, "As4": 2.448, "Ga13": 2.497, "Ga14": 2.532}, "bond_angles_degrees": [102.6, 106.9, 107.0, 109.8, 112.9, 116.6]}, {"atom": "As2", "bonds_angstrom": {"H244": 1.517, "Ga12": 2.463, "Al154": 2.485, "Ga13": 2.533}, "bond_angles_degrees": [87.7, 89.7, 94.5, 108.2, 108.8, 143.0]}, {"atom": "Ga13", "bonds_angstrom": {"As18": 2.43, "As21": 2.444, "As5": 2.497, "As2": 2.533}, "bond_angles_degrees": [91.5, 102.5, 112.4, 114.5, 118.0, 118.8]}], "end": [{"atom": "H243", "bonds_angstrom": {"H244": 0.75}}, {"atom": "H244", "bonds_angstrom": {"H243": 0.75}}, {"atom": "As5", "bonds_angstrom": {"Ga13": 2.43, "As4": 2.476, "Ga14": 2.529}, "bond_angles_degrees": [91.9, 99.1, 104.0]}, {"atom": "As2", "bonds_angstrom": {"Ga12": 2.331, "Al154": 2.422, "As3": 2.499}, "bond_angles_degrees": [77.5, 95.6, 129.0]}, {"atom": "Ga13", "bonds_angstrom": {"As18": 2.405, "As21": 2.414, "As5": 2.43}, "bond_angles_degrees": [107.4, 122.8, 127.6]}]}, "near_atoms_in_HSE06_angstrom": {"start": {"H244": [0.71, 2.47, 0.6], "H243": [2.17, -1.78, -0.52], "As2": [-0.42, 1.47, 0.46], "Ga13": [0.83, -0.14, 1.97], "Al209": [-0.1, -0.95, -2.69], "O130": [1.68, -0.4, -2.42], "As5": [1.91, -2.13, 0.92], "Al154": [-0.64, 2.21, -1.9], "O148": [-0.8, 0.79, -2.95], "O143": [1.11, 2.55, -2.1], "O235": [0.59, -2.58, -2.4], "Al153": [2.27, 1.23, -2.71], "Ga12": [-1.99, 2.76, 1.85], "As18": [-0.6, -1.55, 3.34], "As4": [0.18, -3.86, 0.73], "Al179": [2.39, -2.21, -2.77], "As21": [2.45, 1.32, 3.07], "Al224": [0.19, -4.12, -1.66], "O196": [-3.44, 1.56, -2.23], "O125": [-1.66, 3.59, -2.36], "Al185": [1.56, 4.26, -1.69], "Ga16": [3.93, 2.61, 1.39], "As3": [-3.52, 3.87, 0.28], "As20": [-0.41, 4.14, 3.16], "H107": [-4.58, 2.8, 0.51], "O198": [2.58, -4.13, -2.18], "O240": [4.25, -2.3, -2.29], "Ga14": [3.94, -3.08, 2.09], "As7": [2.86, 4.63, 0.31], "Al211": [4.26, -3.92, -1.46], "Ga15": [1.23, 5.51, 1.89]}, "top, those over 0.1 Å from the start": {"H244": [0.0, 0.0, 0.0], "H243": [0.66, -0.57, 0.1], "As2": [-1.47, 1.13, 0.1], "Ga13": [1.32, -0.57, 2.37], "As5": [2.0, -2.11, 0.61], "O143": [1.07, 2.56, -1.98], "Ga12": [-1.84, 2.68, 1.92], "As21": [2.57, 1.34, 3.1], "O196": [-3.5, 1.61, -2.34], "O125": [-1.69, 3.62, -2.46], "Ga16": [4.01, 2.62, 1.34], "As3": [-3.43, 3.75, 0.28], "As20": [-0.29, 4.12, 3.15], "H107": [-4.5, 2.71, 0.55]}, "end, those over 0.1 Å from the start": {"H244": [1.11, 1.33, 0.23], "H243": [1.45, 0.69, 0.02], "As2": [-1.9, 1.69, 0.08], "Ga13": [1.4, -0.64, 2.23], "O130": [1.59, -0.34, -2.38], "As5": [2.14, -2.21, 0.53], "Al154": [-0.78, 2.34, -1.96], "O143": [1.0, 2.59, -2.03], "Al153": [2.17, 1.29, -2.67], "Ga12": [-1.65, 2.56, 2.23], "As18": [-0.49, -1.63, 3.35], "As4": [0.33, -3.89, 0.73], "Al179": [2.32, -2.15, -2.65], "As21": [2.61, 1.25, 3.12], "O196": [-3.55, 1.63, -2.42], "O125": [-1.76, 3.66, -2.63], "Ga16": [4.01, 2.54, 1.36], "As3": [-3.52, 3.6, 0.09], "As20": [-0.19, 4.14, 3.27], "H107": [-4.71, 2.7, 0.39], "As7": [2.93, 4.56, 0.28], "Ga15": [1.36, 5.5, 1.86]}}, "other_routes_in_r²SCAN": ["Its top lies 0.40 eV under the given one's, and in it As6–H107 also forms."], "run_times": ["r²SCAN relaxation in our DFT code (242 atoms): 146 s on 16 vCPUs (AMD EPYC).", "r²SCAN single point with a search for lower states in our DFT code, 5 runs (241 to 243 atoms): 100 to 299 s each on 32 vCPUs (AMD EPYC, Intel Xeon).", "sketches of the reaction's routes from a model of springs: 5 s on 2 vCPUs (AMD EPYC).", "searches for saddles and their ends with a learned potential, and not DFT (243 atoms): 63 s on one shared H100.", "r²SCAN single point in our DFT code, 4 runs (243 atoms): 54 to 204 s each on 16 vCPUs (AMD EPYC 9755, AMD EPYC 9R45, Intel Xeon 6975P-C).", "r²SCAN relaxation of a reaction's end in our DFT code, 7 runs (241 to 243 atoms): 153 to 1,082 s each on 16 vCPUs (AMD EPYC, AMD EPYC 9R45, Intel Xeon).", "r²SCAN elastic band in our DFT code, 2 runs (243 atoms): 1,759 to 1,854 s each on 32 vCPUs (AMD EPYC, Intel Xeon).", "HSE06 relaxation in our DFT code (242 atoms): 32 s on one H200.", "HSE06 single point with a search for lower states in our DFT code (242 atoms): 48 s on one H200.", "HSE06 relaxation of a reaction's end in our DFT code, 2 runs (241 to 243 atoms): 18 to 52 s each on one H100.", "HSE06 relaxation of a reaction's end in our DFT code (243 atoms): 625 s on 32 vCPUs (AMD EPYC).", "HSE06 elastic band in our DFT code (243 atoms): 140 s on one H100.", "HSE06 single point with a search for lower states in our DFT code, 3 runs (243 atoms): 1,475 to 2,467 s each on 32 vCPUs (AMD EPYC, Intel Xeon).", "HSE06 single point with a search for lower states in our DFT code (241 atoms): 63 s on one H100.", "HISS single point with a search for lower states in our DFT code, 3 runs (243 atoms): 999 to 1,049 s each on 32 vCPUs (AMD EPYC, Intel Xeon).", "HISS single point with a search for lower states in our DFT code (242 atoms): 74 s on one H200.", "HISS single point with a search for lower states in our DFT code (241 atoms): 83 s on one H100.", "r²SCAN displacements of hydrogen in our DFT code, 3 runs (243 atoms): 495 to 1,374 s each on 16 vCPUs (AMD EPYC, Intel Xeon, Intel Xeon 6975P-C)."]}